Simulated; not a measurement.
{"formula": "AgAlP2Se6", "space_group": "C2", "property": "Seebeck coefficient against doping and temperature", "of": {"carriers": "holes"}, "method": {"name": "Boltzmann equation at a constant relaxation time, on r²SCAN's bands with spin–orbit coupling and without rVV10", "program": "The DFT code and BoltzTraP2 26.3.1", "known_error": "In our only tests with gaps over 1 eV in r²SCAN, on three oxides and TiCoSb, whose gaps reach 2.2 eV, it fell short of all 14 measured coefficients, typically by a third."}, "notes": ["BoltzTraP2 interpolated the bands from 202 k-points that symmetry leaves distinct, and misses further points near the edges by about 2 meV.", "Each mass is that of one parabolic band with as many holes and the same conductivity or Seebeck coefficient.", "The values without an axis are for grains of all orientations side by side. In so low a symmetry the axes are the conductivity's principal ones, which are found anew at each doping and temperature.", "While one sign of carrier conducts, the coefficient depends on how the relaxation time changes with energy, and not on its length. The second set of values has scattering in proportion to the density of states, which in doped crystals missed measurements by more, nearly always falling short, and sometimes had the wrong sign.", "Doping only moves the Fermi level in the static crystal's bands, which is crude at 10²¹ per cm³. Phonon drag and polarons are left out, and whether the crystal can be so doped or so heated isn't calculated.", "The remaining notes are on the crystal's structure and ground state.", "r²SCAN+rVV10 puts Cu's and Ag's filled d levels too high, so such a compound's gap is typically 0.6 to 1.1 eV too narrow, and can close."], "values": {"net_doping_per_cm3": [1e+18, 1e+19, 1e+20, 1e+21], "seebeck_coefficient_microvolt_per_K": {"300 K": [457, 264, 115, 80], "600 K": [609, 414, 238, 118], "900 K": [704, 507, 316, 152]}, "seebeck_coefficient_with_scattering_by_density_of_states_microvolt_per_K": {"300 K": [396, 204, 45, -52], "600 K": [503, 306, 121, -22], "900 K": [584, 388, 195, 27]}, "seebeck_coefficient_by_axis_microvolt_per_K": {"best conducting": {"300 K": [454, 261, 108, 65], "600 K": [594, 398, 221, 102], "900 K": [687, 489, 298, 137]}, "second": {"300 K": [466, 273, 125, 93], "600 K": [627, 431, 257, 131], "900 K": [723, 525, 334, 164]}, "third": {"300 K": [451, 258, 115, 88], "600 K": [623, 427, 252, 128], "900 K": [715, 518, 326, 160]}}, "conductivity_over_relaxation_time_1e18_per_ohm_m_s": {"300 K": [0.041, 0.4, 3.6, 20], "600 K": [0.027, 0.27, 2.4, 15], "900 K": [0.017, 0.17, 1.6, 11]}, "conductivity_over_relaxation_time_by_axis_1e18_per_ohm_m_s": {"best conducting": {"300 K": [0.067, 0.66, 5.7, 26], "600 K": [0.042, 0.41, 3.6, 19], "900 K": [0.024, 0.23, 2.2, 15]}, "second": {"300 K": [0.037, 0.37, 3.6, 25], "600 K": [0.028, 0.28, 2.6, 18], "900 K": [0.019, 0.18, 1.8, 14]}, "third": {"300 K": [0.017, 0.17, 1.4, 8.3], "600 K": [0.012, 0.12, 1.1, 6.7], "900 K": [0.0077, 0.077, 0.73, 5.4]}}, "undoped_seebeck_coefficient_microvolt_per_K": {"900 K": -458}, "undoped_seebeck_coefficient_with_scattering_by_density_of_states_microvolt_per_K": {"900 K": -752}, "undoped_seebeck_coefficient_by_axis_microvolt_per_K": {"best conducting": {"900 K": -427}, "second": {"900 K": -553}, "third": {"900 K": -270}}, "undoped_conductivity_over_relaxation_time_1e18_per_ohm_m_s": {"900 K": 0.00054}, "undoped_conductivity_over_relaxation_time_by_axis_1e18_per_ohm_m_s": {"best conducting": {"900 K": 0.00072}, "second": {"900 K": 0.00068}, "third": {"900 K": 0.00022}}, "undoped_carriers_of_each_sign_per_cm3": {"900 K": 8200000000000000.0}, "fermi_level_below_the_valence_band_top_eV": {"300 K": [-0.07, -0.01, 0.09, 0.22], "600 K": [-0.22, -0.1, 0.03, 0.18], "900 K": [-0.43, -0.25, -0.07, 0.13]}, "conductivity_mass_in_electron_masses": {"300 K": [0.69, 0.7, 0.79, 1.4], "600 K": [1.0, 1.0, 1.2, 1.9], "900 K": [1.7, 1.7, 1.8, 2.5]}, "seebeck_mass_in_electron_masses": {"300 K": [0.75, 0.76, 0.92, 2.8], "600 K": [1.2, 1.2, 1.4, 2.2], "900 K": [1.7, 1.7, 1.8, 2.1]}, "highest_power_factor_over_relaxation_time_1e10_W_per_m_K2_s": {"300 K": 13, "600 K": 21, "900 K": 27}, "doping_at_that_power_factor_per_cm3": {"300 K": 8e+20, "600 K": 7e+20, "900 K": 8e+20}, "seebeck_coefficient_at_that_power_factor_microvolt_per_K": {"300 K": 86, "600 K": 135, "900 K": 170}, "with_a_coefficient_of_at_least_100_microvolt_per_K": {"highest_power_factor_over_relaxation_time_1e10_W_per_m_K2_s": {"300 K": 5.9}, "doping_at_that_power_factor_per_cm3": {"300 K": 2e+20}, "seebeck_coefficient_at_that_power_factor_microvolt_per_K": {"300 K": 100}}, "gap_of_these_bands_eV": 1.48}, "structure": {"cell": {"a": 6.341, "b": 10.994, "c": 7.059, "beta": 106.72}, "sites": [["Ag", "2a", 0, 0, 0], ["Al", "2a", 0, 0.6662, 0], ["P", "4c", 0.0528, 0.3334, 0.1644], ["Se", "4c", 0.2189, 0.5093, 0.2535], ["Se", "4c", 0.225, 0.6756, 0.7502], ["Se", "4c", 0.2465, 0.8146, 0.2508]], "relaxed_in": "r²SCAN+rVV10", "starting_structure": "a calculated one from the Materials Project"}, "ground_state": {"method": "r²SCAN+rVV10", "program": "dft", "energy_above_hull_meV_per_atom": 0, "magnetic_order": "none"}, "notes_on_the_results": {"notes": ["The bands have a gap of 1.48 eV, against a gap of 1.48 eV without spin–orbit coupling.", "Within 0.3 eV of their top, the valence bands have maxima at the zone-boundary point k = (0, 1, 0) (one valley), at a point near k = (0.47, 0.61, −0.28) (4 valleys, in one spin–orbit branch, 0.18 eV lower), at the zone-boundary point k = (0.5, 0.5, 0) (2 valleys, in one spin–orbit branch, 0.20 eV lower) and at the zone-boundary point k = (0, 0, 0.5) (one valley, 0.21 eV lower). Here k is in the reciprocal axes of the conventional cell. Valleys with a barrier of under 15 meV between them count as one. Where the coupling parts the spins, a valley that is named for a point may lie beside it.", "The undoped values hang on the gap, and the coefficient above all on the assumption that electrons and holes have the same relaxation time. At 900 K they hold only for a perfect crystal, since a real one's defects can outnumber so few carriers. At 300 and 600 K the gap is too wide for the sums to give them.", "The highest power factor is sought among the dopings of 10¹⁷ to 10²¹ per cm³ that give the coefficient the carriers' own sign, and leave the Fermi level within 0.5 eV of the gap. At 300 K its coefficient is under 100 μV/K in size, so the carriers' own conduction of heat would leave a poor thermoelectric."]}, "run_times": {"this_property": ["r²SCAN single point, 2 runs (10 atoms): 11 s (45 k-points) and 34 s (180 k-points) on 4 vCPUs (AMD EPYC).", "r²SCAN single point with band energies (10 atoms, 45 k-points, bands at 108 k-points): 12 s on 16 vCPUs (AMD EPYC).", "r²SCAN single point with band energies, 2 runs (10 atoms, 45 k-points): 12 s (bands at 10 k-points) and 15 s (bands at 20 k-points) on 4 vCPUs (AMD EPYC).", "r²SCAN+SOC single point with band energies, 3 runs (10 atoms, 45 k-points): from 21 s (bands at 60 k-points) to 2.5 min (bands at 127 k-points) on 16 vCPUs, summing to 3.3 min.", "BoltzTraP2, band interpolation and Boltzmann transport (10 atoms, 14 bands, 202 irreducible k-points): 6 s on 4 vCPUs (AMD EPYC).", "BoltzTraP2, band interpolation and search for valleys (10 atoms, 14 bands, 202 irreducible k-points): 3 s on 4 vCPUs (AMD EPYC).", "Together these used 62 vCPU-minutes."]}}